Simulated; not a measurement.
{"formula": "C24H30N2O6", "space_group": "P1", "property": "band gap", "method": {"name": "HSE06, without phonons or spin–orbit coupling, but for the values that name the coupling", "program": "dft", "known_error": "In our tests on crystals of molecules or rare-gas atoms, HSE06's gap was 2 to 4.6 eV narrower than our G₀W₀'s and 3.8 narrower than one measured band gap, though 0.3 above one edge of absorption."}, "notes": ["Coordinates of k are in the reciprocal axes of the conventional cell."], "caution": "The crystal's structure or ground state is in some doubt; see the notes after the results.", "structure": {"cell": {"a": 5.743, "b": 8.495, "c": 11.726, "alpha": 81.37, "beta": 81.15, "gamma": 76.84}, "sites": [["C", "1a", 0, 0, 0], ["C", "1a", 0.0543, 0.3146, 0.5109], ["C", "1a", -0.0223, 0.0428, 0.3272], ["C", "1a", 0.0801, 0.763, 0.155], ["C", "1a", 0.0732, 0.0929, 0.8992], ["C", "1a", 0.1509, 0.7589, 0.6784], ["C", "1a", 0.1643, 0.8739, 0.0533], ["C", "1a", 0.1885, 0.9059, 0.2874], ["C", "1a", 0.3357, 0.6057, 0.6497], ["C", "1a", 0.3126, 0.0584, 0.8478], ["C", "1a", 0.3456, 0.8596, 0.385], ["C", "1a", 0.4043, 0.845, 0.0043], ["C", "1a", 0.4162, 0.2563, 0.1153], ["C", "1a", 0.4853, 0.5345, 0.7492], ["C", "1a", 0.4798, 0.9352, 0.9017], ["C", "1a", 0.4996, 0.6421, 0.5354], ["C", "1a", 0.5911, 0.0911, 0.6786], ["C", "1a", 0.6667, 0.4847, 0.5032], ["C", "1a", 0.6852, 0.4555, 0.1838], ["C", "1a", 0.7095, 0.4214, 0.0689], ["C", "1a", 0.8112, 0.5634, 0.2107], ["C", "1a", 0.867, 0.4919, -0.0162], ["C", "1a", 0.9618, 0.6397, 0.1261], ["C", "1a", 0.9886, 0.6006, 0.0121], ["H", "1a", 0.0246, 0.7294, 0.7542], ["H", "1a", 0.0484, 0.8132, 0.6061], ["H", "1a", 0.1056, 0.6574, 0.9451], ["H", "1a", 0.1641, 0.3371, 0.4282], ["H", "1a", 0.0497, 0.1521, 0.3249], ["H", "1a", 0.1673, 0.2843, 0.5806], ["H", "1a", 0.2396, 0.5149, 0.6339], ["H", "1a", 0.2389, 0.8505, 0.6995], ["H", "1a", 0.2643, 0.639, 0.4117], ["H", "1a", 0.2972, 0.9593, 0.2128], ["H", "1a", 0.2772, 0.3515, 0.1532], ["H", "1a", 0.3704, 0.5022, 0.8283], ["H", "1a", 0.3343, 0.1877, 0.0671], ["H", "1a", 0.534, 0.7484, 0.0452], ["H", "1a", 0.5056, 0.1752, 0.1846], ["H", "1a", 0.5818, 0.6233, 0.7677], ["H", "1a", 0.6174, 0.424, 0.7303], ["H", "1a", 0.6044, 0.7302, 0.5461], ["H", "1a", 0.5876, 0.1637, 0.5942], ["H", "1a", 0.6125, 0.9629, 0.6675], ["H", "1a", 0.5681, 0.4015, 0.2521], ["H", "1a", 0.667, 0.9079, 0.8648], ["H", "1a", 0.7425, 0.1053, 0.7199], ["H", "1a", 0.7149, 0.978, 0.436], ["H", "1a", 0.7893, 0.5941, 0.2984], ["H", "1a", 0.8118, 0.024, 0.0362], ["H", "1a", 0.8862, 0.4633, 0.8954], ["H", "1a", 0.846, 0.0683, 0.265], ["H", "1a", 0.9587, 0.2187, 0.5084], ["H", "1a", 0.9451, 0.1902, 0.8577], ["O", "1a", 0.3657, 0.148, 0.7453], ["O", "1a", 0.4444, 0.9626, 0.41], ["O", "1a", 0.601, 0.3877, 0.4561], ["O", "1a", 0.5857, 0.3252, 0.032], ["O", "1a", 0.8855, 0.4653, 0.5345], ["O", "1a", 0.8728, 0.0004, 0.4408], ["N", "1a", 0.0986, 0.7717, 0.2614], ["N", "1a", 0.3609, 0.7086, 0.4397]], "relaxed_in": "r²SCAN+rVV10", "starting_structure": "a measured one from the Crystallography Open Database"}, "values": {"band_gap_eV": 4.05, "gap_type": "direct", "valence_top_at": "zone-boundary point k = (0.5, 0, 0)", "conduction_bottom_at": "zone-boundary point k = (0.5, 0, 0)", "least_direct_gap_eV": 4.05, "band_gap_with_spin_orbit_eV": 4.05}, "ground_state": {"method": "r²SCAN+rVV10", "program": "dft", "energy_above_hull_meV_per_atom": 188, "band_gap_eV": 3.22, "magnetic_order": "none"}, "notes_on_the_results": {"notes": ["The conduction bands are as low at the zone-boundary point k = (0.5, 0, 0.5), to within 0.01 eV.", "Spin–orbit coupling doesn't change the gap in r²SCAN on this structure, and so is taken not to change HSE06's.", "The remaining notes are on the crystal's structure and ground state.", "The crystal's relaxation moved far from the starting structure.", "Its volume ends 7% smaller than in the measured structure from which it began. The calculation leaves out thermal and zero-point expansion."]}, "run_times": {"this_property": ["HSE06 single point with band energies (62 atoms, 12 k-points, bands at 4 k-points): 34 s on 16 vCPUs (AMD EPYC).", "r²SCAN single point, 2 runs (62 atoms): 12 s (24 k-points) and 30 s (84 k-points) on 16 vCPUs (AMD EPYC).", "r²SCAN single point with band energies, 3 runs (62 atoms, 24 k-points): from 17 s (bands at 15 k-points) to 40 s (bands at 111 k-points) on 16 vCPUs (AMD EPYC), summing to 84 s.", "r²SCAN+SOC single point with band energies (62 atoms, 24 k-points, with a search for the band edges over many further k-points): 2.5 min on 16 vCPUs (AMD EPYC).", "Together these used 83 vCPU-minutes.", "Of these, the runs added for a study of the band edges with spin–orbit coupling (methods run: r²SCAN, r²SCAN+SOC) used 74 vCPU-minutes.", "A calculation may also rest on runs that weren't added for it."]}}